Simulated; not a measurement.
{"formula": "NiSbSe", "space_group": "P2_13", "property": "band gap", "method": {"name": "HSE06, without phonons or spin–orbit coupling, but for the values that name the coupling", "program": "dft", "known_error": "In our tests HSE06 closed several narrow gaps, of up to 0.3 eV, and an optical one of 0.75 eV. A zero can also be false where the real crystal has a lower symmetry."}, "notes": ["The calculation keeps the crystal's symmetry, so it could miss a gap that needs orbitals or charges to order, or atoms to pair."], "structure": {"cell": {"a": 6.101}, "sites": [["Ni", "4a", 0.2578, 0.2578, 0.2578], ["Sb", "4a", 0.6209, 0.6209, 0.6209], ["Se", "4a", 0.8737, 0.8737, 0.8737]], "relaxed_in": "r²SCAN", "starting_structure": "a measured one from the Crystallography Open Database"}, "values": {"band_gap_eV": 0.0, "band_gap_with_spin_orbit_eV": 0.0}, "ground_state": {"method": "r²SCAN", "program": "dft", "energy_above_hull_meV_per_atom": 0, "band_gap_eV": 0.0, "band_gap_with_spin_orbit_eV": 0.0, "magnetic_order": "none"}, "notes_on_the_results": {"notes": ["When HSE06 is made self-consistent with spin–orbit coupling, there is still no gap."]}, "run_times": {"this_property": ["HSE06 single point with band energies (12 atoms, 5×5×5 k-mesh, bands at 4 k-points): 2.2 min on 16 vCPUs (AMD EPYC).", "HSE06 single point (12 atoms, 5×5×5 k-mesh): 52 s on 16 vCPUs (AMD EPYC).", "r²SCAN+SOC single point with band energies (12 atoms, 128 k-points, with a search for the band edges over many further k-points): 21 s on 16 vCPUs (AMD EPYC).", "HSE06+SOC single point with band energies (12 atoms, 5×5×5 k-mesh, bands at 2 k-points): 7.4 min on 32 vCPUs (AMD EPYC).", "Together these used 4.9 vCPU-hours."]}}